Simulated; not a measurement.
{"formula": "La2Cu3Zn6", "space_group": "P-62m", "property": "electric field gradients and quadrupole couplings", "method": {"name": "r²SCAN", "program": "dft", "known_error": "In our tests on 74 crystals, 83 quadrupole couplings of various elements lay typically 10% from the measured ones, and within 25% four times in five, though small ones can be far off."}, "notes": ["The gradients are for atoms at rest. Vzz is the tensor's principal value of largest size. A coupling is the size of eQVzz/h, for the isotope's tabulated quadrupole moment Q (Stone, IAEA, INDC(NDS)-0833, 2021). A site's number counts its element's sites in the structure's order."], "caution": "Some of these results are doubtful; see the notes after them.", "structure": {"cell": {"a": 7.479, "c": 4.148}, "sites": [["La", "2c", "1/3", "2/3", 0], ["Cu", "3g", 0.3817, 0, 0.5], ["Zn", "3f", 0.1942, 0, 0], ["Zn", "3g", 0.726, 0, 0.5]], "relaxed_in": "r²SCAN", "starting_structure": "a calculated one from the Alexandria database"}, "values": {"sites": {"La": {"Vzz_1e21_V_per_m2": 4.45, "asymmetry": 0.0, "isotope": "139La", "quadrupole_coupling_size_MHz": 22.1, "highest_NQR_line_MHz": 4.74}, "Cu": {"Vzz_1e21_V_per_m2": 4.89, "asymmetry": 0.06, "Vzz_axis": "at right angles to c", "isotope": "63Cu", "quadrupole_coupling_size_MHz": 26.0, "highest_NQR_line_MHz": 13.0}, "Zn1": {"Vzz_1e21_V_per_m2": 3.72, "asymmetry": 0.7, "isotope": "67Zn", "quadrupole_coupling_size_MHz": 11.0, "highest_NQR_line_MHz": 3.05}, "Zn2": {"Vzz_1e21_V_per_m2": -1.43, "asymmetry": 0.23, "isotope": "67Zn", "quadrupole_coupling_size_MHz": 4.23, "highest_NQR_line_MHz": 1.25}}}, "ground_state": {"method": "r²SCAN", "program": "dft", "energy_above_hull_meV_per_atom": 102, "magnetic_order": "none"}, "notes_on_the_results": {"notes": ["Among the atoms of Cu, Vzz lies along 3 different directions.", "By Löwdin's projections, Cu's d orbitals hold 9.77 electrons, and dxy + dx²−y² − (dxz + dyz)/2 − dz² is +0.01, with z along the axis of Vzz. These counts move charge from anions to cations, so they compare only between sites with like neighbours, and to about 0.03 electron. A positive imbalance makes Vzz more positive, but uneven p orbitals, which aren't counted, often outweigh it.", "At La, Zn1 and Zn2, a coarser mesh of k-points may change the gradient by up to a quarter, or by 0.04 × 10²¹ V/m² where it is small."]}, "run_times": {"this_property": ["r²SCAN single point with electric field gradients (11 atoms, 1,215 k-points): 21 s on 16 vCPUs (AMD EPYC).", "r²SCAN single point with electric field gradients (11 atoms, 588 k-points): 42 s on 4 vCPUs (AMD EPYC).", "r²SCAN single point (11 atoms, 588 k-points): 38 s on 4 vCPUs (AMD EPYC).", "Together these used 11 vCPU-minutes."]}}